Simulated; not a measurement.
{"formula": "V2Zn3", "space_group": "I4/mmm", "property": "magnetic ordering temperature, exchange couplings and magnons", "method": {"name": "r²SCAN linear response, with a classical Monte Carlo", "program": "The DFT code and UppASD 6.0.2"}, "notes": ["The spins are turned slightly, with all the electrons free to relax, and the energy is mapped on E = −Σ J e·e over pairs of unit vectors, so a positive J favours parallel spins.", "The Curie–Weiss temperature is much rougher than an ordering temperature, and can have the wrong sign where couplings compete.", "A coupling's neighbours are the number of such pairs that an atom of its first site has, on average.", "The remaining notes are on the crystal's structure and ground state.", "r²SCAN can give a metal moments that are too large, or that the real one lacks, and can choose the wrong order.", "r²SCAN's large moments on V made several metals' volumes over 5% too large in our tests."], "caution": "Some of these results are doubtful; see the notes after them.", "structure": {"cell": {"a": 2.62, "c": 20.166}, "sites": [["V", "4e", 0, 0, 0.3991], ["Zn", "2a", 0, 0, 0], ["Zn", "4e", 0, 0, 0.2005]], "relaxed_in": "r²SCAN", "starting_structure": "a calculated one from the Alexandria database"}, "values": {"neel_temperature_K": 964, "mean_field_temperature_K": 1540, "curie_weiss_temperature_K": -1420, "model_keeps_the_order": true, "magnon_bandwidth_meV": 546, "fastest_magnon_speed_km_per_s": 150, "slowest_magnon_speed_km_per_s": 110, "mean_spins_with_what_they_induce_μB": {"V": 1.75}, "chief_couplings": [{"pair": "V–V", "distance_Å": 2.62, "neighbours": 4, "spins": "opposed", "J_meV": -77.3}, {"pair": "V–V", "distance_Å": 3.71, "neighbours": 4, "spins": "parallel", "J_meV": -14.1}, {"pair": "V–V", "distance_Å": 4.07, "neighbours": 1, "spins": "opposed", "J_meV": -8.8}, {"pair": "V–V", "distance_Å": 4.84, "neighbours": 4, "spins": "parallel", "J_meV": 9.0}, {"pair": "V–V", "distance_Å": 5.24, "neighbours": 4, "spins": "parallel", "J_meV": 13.5}, {"pair": "V–V", "distance_Å": 5.51, "neighbours": 4, "spins": "opposed", "J_meV": -5.6}, {"pair": "V–V", "distance_Å": 5.86, "neighbours": 4, "spins": "opposed", "J_meV": -7.8}, {"pair": "V–V", "distance_Å": 5.86, "neighbours": 4, "spins": "opposed", "J_meV": -5.8}, {"pair": "V–V", "distance_Å": 7.3, "neighbours": 4, "spins": "opposed", "J_meV": -3.2}, {"pair": "V–V", "distance_Å": 7.3, "neighbours": 4, "spins": "parallel", "J_meV": -0.8}, {"pair": "V–V", "distance_Å": 7.86, "neighbours": 4, "spins": "opposed", "J_meV": 4.8}]}, "ground_state": {"method": "r²SCAN", "program": "dft", "energy_above_hull_meV_per_atom": 0, "magnetic_order": "antiferromagnetic"}, "notes_on_the_results": {"notes": ["The state that began with all its spins parallel has moments of quite other sizes, and lies 166 meV per spin above this order in r²SCAN, which is far less than in the model. So its spins don't follow the model, and none of these values can be relied on.", "In this calculation it is a metal.", "All of one atom's couplings add up to: V +412 meV. In such a sum each counts as positive where it favours this order. The model fades them out between 12 and 24 Å, and each sum is of the faded ones, though the chief couplings are given whole. Pairs that the crystal's symmetry relates have different couplings in this order, which no Heisenberg model on a rigid lattice would give. One cause may be that the order strains the cell, so that the pairs' lengths differ from those listed by up to 0.03 Å. The couplings are therefore averaged for all but the magnons, and then add up to: V +398 meV. In the model, parallel spins lie 382 meV per spin above this order, with the structure held.", "This order isn't quite stable in the model, but cooling it in UppASD finds nothing that is lower by a thousandth of its energy.", "In one direction its order has next to no stiffness, since its layers or chains are hardly coupled or since couplings cancel, and a lone layer or chain of such spins never quite orders. So the Monte Carlo's figure is only an estimate: the temperature at which the order spreads across the finite sample that was simulated, or across one of its layers. Whether and where the real crystal orders would depend on its anisotropy and on quantum fluctuations, which are left out.", "The magnons are from linear spin-wave theory without anisotropy. The higher magnons would be broadened by the electrons' spin flips.", "The response is on a k-mesh of 800 points, with a smearing of 0.1 eV.", "A metal's distant couplings converge slowly. In our test on 142 metals of up to 16 atoms, by the force theorem, a k-mesh 1.5 times as fine, with the couplings faded out by 36 Å, changed the mean-field temperature by a median 1%. It changed those stiffnesses and magnon speeds that we would give as values by a median 3%, and one in ten by over 14%, and it reversed the order's stability against small turns in 9 of the metals.", "The remaining notes are on the crystal's structure and ground state.", "In its magnetic order, a distortion strains the crystal by up to 0.5%, which is averaged out in the structure that is given."]}, "run_times": {"this_property": ["r²SCAN single point (10 atoms, 100 k-points, spin-polarised, light settings): 8 s on 4 vCPUs (AMD EPYC).", "r²SCAN single point with exchange couplings (10 atoms, 800 k-points, spin-polarised): 12 min on 8 vCPUs (Intel Xeon).", "UppASD, classical Heisenberg Monte Carlo temperature scan with the model's ground state and spin waves (4 spins and 3,296 couplings per cell, supercells of some thousands of spins): 14 min on 4 vCPUs (AMD EPYC).", "Together these used 2.5 vCPU-hours."]}}